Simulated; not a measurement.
{"formula": "Pr3InN", "space_group": "Pm-3m", "property": "Bader charges", "method": {"name": "r²SCAN+rVV10, with Bader's analysis of the density", "program": "our DFT code", "known_error": "In our tests on ten compounds of lanthanides with 4f in the core, our DFT code's charge on the lanthanide was 0.03 to 0.08 e higher than VASP's, and no other element's differed by more."}, "notes": ["A Bader charge is not an oxidation state: in a salt it's usually smaller, and in an alloy it also counts how the atoms share the space.", "Our own script averages the atoms' charges, and gives any maximum of the density on a bond between two like atoms of a non-metal or metalloid to those atoms.", "Electrons between the atoms, as in an electride, count as an atom's unless the density has a maximum there.", "The remaining notes are on the crystal's structure and ground state.", "Pr is calculated as trivalent, with its 4f electrons held in the core, so their moment and levels are left out. Its PAW file is pslibrary's, regenerated with an added f projector that was set by agreement with VASP."], "structure": {"cell": {"a": 5.06}, "sites": [["Pr", "3c", 0, 0.5, 0.5], ["In", "1a", 0, 0, 0], ["N", "1b", 0.5, 0.5, 0.5]], "relaxed_in": "r²SCAN+rVV10", "starting_structure": "a measured one from the Crystallography Open Database"}, "values": {"mean_charges_e": {"Pr": 1.29, "In": -1.95, "N": -1.91}, "mean_basin_volumes_Å3": {"Pr": 23.7, "In": 43.3, "N": 15.2}}, "ground_state": {"method": "r²SCAN+rVV10", "program": "our DFT code", "energy_above_hull_meV_per_atom": 0, "magnetic_order_without_4f_moments": "none"}, "run_times": {"this_property": ["Our DFT code, r²SCAN+rVV10 single point with Bader charges (5 atoms, 686 k-points): 11 s on 4 vCPUs (AMD EPYC)."]}}